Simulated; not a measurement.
{"material": "amorphous SiO₂/largely crystalline HfO₂ with an oxide layer of 75% Al and 25% Ge", "family": "dipole layers between amorphous silica and largely crystalline hafnia", "design": {"dopant": "Ge", "codopant": "Al", "share": 75}, "added_cations_1e14_per_cm2": {"Al": 5.44, "Ge": 1.81}, "method": "Learned potentials made this structure. NEP89 quenched the two films, and PET-MAD relaxed them, and then, with every mass set to 25 u, melted the middle of the stack at 5000 K, held it at 3200 K for 4.5 ps, cooled it to 1400 K in 9 ps and then to 100 K, and relaxed it. r²SCAN at 500 eV (PAW, Γ point, dipole correction) then relaxed it for up to 12 steps, towards 0.12 eV/Å. Atoms tagged 0 stayed where the potentials put them, and those tagged 2 moved as one body. The undoped stacks' and crystalline oxides' values were calculated beforehand in the DFT code, with the same PAW files. A threshold shift is the vacuum step of a blank, which is the same stack with a layer of HfO₂, less this stack's.", "check_against_measurements": "This method missed its check: for six elements, differences between mean shifts were 0.32 V off, where 0.25 was allowed and predicting no change gives 0.44. That supports a large change's direction, and not its size. The other quantities are unchecked. Measured with Al alone, in other stacks: +40 mV for each 10¹⁴/cm² (Suarez-Segovia et al., IEEE Electron Device Letters), and +0.12 V for 0.56 nm of its oxide (Zheng et al., IEEE Transactions on Electron Devices, 2022). No measured shift was compared for Ge.", "limits": "There is no silicon channel, gate metal or fixed charge, and the layer was put at the interface by hand. The potentials have no explicit long-range electrostatics. PET-MAD's energies favour large dipoles more than r²SCAN's do, so it probably exaggerates differences between layers. The slab's free faces can set its gap. The melt's height is fixed by an assumed volume for each oxide, which the added thickness mostly repeats.", "note": "This is one small glass. Its step scatters from glass to glass by 0.6 to 1.2 V, depending on the layer, so only the mean of many is a prediction. A state's shares are as the DFT code divides it among the atoms, and another division would give other shares.", "zero_of_the_shifts": "The blank only adds HfO₂ to HfO₂, which should shift nothing, yet its vacuum step lies 0.26 ± 0.05 V from that of the stack with no layer, for an unknown cause. So the zero of these shifts is unsure by about that much, and those from the blank were mostly more negative than the measured ones.", "threshold_shift_of_all_cells_V": {"mean": 0.224, "standard_error": 0.083, "cells": 125, "mean_from_the_stack_with_no_layer": 0.476}, "r2SCAN": {"vacuum_step_hafnia_less_silica_eV": -1.677, "slab_gap_eV": 4.362, "highest_filled_state_shares": {"Si": 0.01, "O": 0.94, "Hf": 0.01, "Al": 0.04, "Ge": 0.0}, "lowest_empty_state_shares": {"Si": 0.0, "O": 0.44, "Hf": 0.49, "Al": 0.02, "Ge": 0.05}, "threshold_shift_V": -0.406, "largest_force_left_eV_per_angstrom": 0.092, "dopants": {"Al": {"effective_coordination_number": 3.87, "oxygen_bond_angstrom": 1.765, "share_of_its_oxygens_on_Si": 0.35, "share_of_its_oxygens_on_Hf": 0.47}, "Ge": {"effective_coordination_number": 4.27, "oxygen_bond_angstrom": 1.783, "share_of_its_oxygens_on_Si": 0.12, "share_of_its_oxygens_on_Hf": 0.62}}, "Si_O_Si_bridges": 43, "oxygens_on_one_Si": 10, "O_O_bonds": 0}, "structure_from_the_learned_potentials": {"cell_angstrom": [10.5, 10.5, 29.0], "elements": "Si Si Si O O Si O Si O O O O O Si O Si O Si O O O Si O O Si O O O O O Si Si Si O Si Si O Si O O O O Si O Si O O O O O Si Si O O O Si Si O O O Si O O Si O O O O O O O O Hf O O O Hf O O O O O O O O O O O Hf Hf O O O O Hf O Hf Hf Hf Hf Hf O O O O Hf O Hf O Hf Hf O O O O Hf O O Hf O Hf Hf Hf O O Hf Hf O Hf Hf O O O O Hf O O O O O O O O O O O Al O Ge O O O Al O O O O Al Al O O Ge Al O Al", "tags": "100000100111101010100010000011111100110000011010001111111110111101101000122212212212222111111221112121211212122211211122211221112212212111221221111111111111111111111", "positions_angstrom": [[7.168, 8.532, 12.571], [4.351, 6.326, 9.0], [2.448, 8.462, 8.151], [2.838, 4.144, 6.311], [7.627, 9.33, 5.453], [5.653, 1.527, 7.901], [5.228, 0.666, 9.206], [7.677, 0.293, 6.148], [6.146, 0.677, 6.581], [3.082, 5.598, 14.811], [8.291, 7.381, 12.623], [3.963, 6.692, 10.586], [5.866, 7.834, 11.964], [7.079, 5.138, 6.254], [7.795, 1.382, 12.801], [1.261, 4.443, 6.561], [1.31, 5.956, 10.074], [0.442, 7.311, 6.502], [4.08, 9.381, 10.976], [1.574, 8.473, 6.768], [0.241, 3.421, 5.76], [9.214, 2.897, 6.076], [10.028, 2.878, 12.912], [8.537, 1.519, 5.417], [8.112, 7.9, 6.083], [5.745, 7.101, 8.842], [7.882, 7.853, 7.704], [10.353, 6.924, 7.953], [0.131, 3.659, 10.542], [10.12, 0.393, 12.186], [0.455, 7.19, 9.474], [8.597, 0.572, 11.578], [8.867, 6.6, 11.369], [9.914, 7.566, 10.621], [7.291, 6.694, 8.694], [4.309, 4.074, 6.99], [6.148, 2.593, 14.368], [7.552, 1.709, 14.379], [3.362, 9.729, 8.499], [4.557, 2.524, 7.302], [8.149, 4.062, 5.692], [8.451, 0.153, 7.566], [8.473, 1.536, 8.434], [7.739, 9.692, 11.57], [3.91, 10.448, 9.789], [7.405, 5.312, 7.845], [1.42, 8.462, 9.39], [3.285, 7.091, 8.066], [7.002, 2.208, 8.504], [9.685, 7.836, 5.649], [4.299, 7.914, 11.639], [0.05, 4.156, 12.096], [7.82, 6.325, 10.164], [2.366, 9.844, 14.47], [9.942, 6.606, 17.995], [0.46, 1.539, 12.972], [2.918, 2.311, 11.086], [8.755, 1.164, 10.049], [1.886, 1.925, 12.302], [4.376, 4.826, 8.424], [3.267, 8.533, 14.549], [9.422, 5.286, 12.084], [2.652, 3.63, 10.187], [1.312, 4.381, 9.725], [0.984, 4.418, 8.181], [2.795, 1.044, 10.12], [4.381, 2.466, 11.712], [9.368, 2.627, 7.674], [8.695, 2.467, 15.162], [7.318, 6.586, 5.519], [1.026, 5.926, 5.923], [5.529, 4.662, 6.064], [1.485, 9.593, 19.397], [3.758, 6.424, 21.76], [6.245, 1.177, 23.52], [3.758, 9.923, 21.762], [8.869, 3.169, 19.34], [6.287, 6.424, 21.563], [1.04, 6.42, 21.584], [4.922, 4.829, 19.899], [6.244, 4.675, 23.517], [3.445, 1.17, 23.58], [5.178, 0.944, 19.784], [8.685, 8.171, 23.583], [0.999, 4.67, 23.54], [6.245, 8.18, 23.513], [9.014, 2.917, 21.768], [3.178, 2.834, 18.056], [6.388, 9.766, 19.488], [3.91, 8.193, 17.567], [5.291, 9.663, 17.793], [10.129, 4.699, 20.037], [3.686, 2.963, 14.389], [6.287, 9.931, 21.559], [2.296, 6.421, 23.163], [8.297, 7.991, 16.537], [0.958, 6.215, 19.368], [10.429, 2.746, 16.075], [10.132, 1.168, 22.063], [9.09, 8.611, 18.424], [7.538, 9.922, 23.148], [4.595, 8.786, 15.523], [1.041, 9.922, 21.582], [4.95, 6.473, 17.843], [2.228, 4.607, 19.668], [2.296, 2.919, 23.163], [8.185, 5.084, 16.154], [10.129, 4.668, 22.066], [9.826, 9.728, 15.2], [7.537, 6.421, 23.15], [2.296, 9.921, 23.164], [9.014, 9.919, 21.766], [5.04, 8.166, 19.906], [2.356, 0.951, 19.637], [6.289, 2.92, 21.56], [1.377, 2.72, 19.37], [5.408, 3.982, 16.905], [8.065, 10.268, 18.599], [7.537, 2.918, 23.149], [3.445, 8.171, 23.579], [4.876, 4.673, 22.044], [3.799, 4.728, 18.286], [6.242, 6.4, 19.507], [1.042, 2.915, 21.581], [3.76, 2.922, 21.764], [1.044, 10.244, 15.919], [3.961, 0.958, 18.212], [2.415, 7.826, 19.112], [4.875, 8.175, 22.042], [4.877, 1.173, 22.043], [0.717, 1.395, 14.571], [1.0, 8.172, 23.54], [8.683, 4.668, 23.581], [7.564, 7.922, 19.533], [10.13, 8.171, 22.065], [7.508, 4.966, 18.866], [10.136, 1.617, 19.894], [0.294, 9.499, 17.808], [1.001, 1.172, 23.54], [8.687, 1.167, 23.582], [1.014, 1.413, 17.042], [9.015, 6.42, 21.771], [3.444, 4.672, 23.578], [7.198, 0.39, 15.383], [1.479, 4.592, 12.691], [7.831, 2.663, 17.8], [5.427, 10.365, 15.249], [2.457, 7.79, 15.882], [9.218, 6.426, 16.381], [2.111, 5.779, 17.522], [3.511, 7.857, 13.091], [4.742, 1.224, 16.317], [8.186, 9.328, 15.291], [10.445, 8.178, 19.968], [4.927, 0.293, 13.662], [0.093, 6.606, 15.327], [10.422, 3.454, 18.011], [2.404, 4.153, 14.092], [4.914, 2.852, 15.676], [7.001, 8.847, 14.13], [2.751, 9.923, 17.643], [1.722, 6.047, 15.8], [7.156, 4.187, 17.284], [1.16, 4.146, 15.425], [4.731, 1.93, 13.281]]}, "structure_after_r2SCAN": {"cell_angstrom": [10.5, 10.5, 29.0], "elements": "Si Si Si O O Si O Si O O O O O Si O Si O Si O O O Si O O Si O O O O O Si Si Si O Si Si O Si O O O O Si O Si O O O O O Si Si O O O Si Si O O O Si O O Si O O O O O O O O Hf O O O Hf O O O O O O O O O O O Hf Hf O O O O Hf O Hf Hf Hf Hf Hf O O O O Hf O Hf O Hf Hf O O O O Hf O O Hf O Hf Hf Hf O O Hf Hf O Hf Hf O O O O Hf O O O O O O O O O O O Al O Ge O O O Al O O O O Al Al O O Ge Al O Al", "tags": "100000100111101010100010000011111100110000011010001111111110111101101000122212212212222111111221112121211212122211211122211221112212212111221221111111111111111111111", "positions_angstrom": [[7.08, 8.644, 12.531], [4.351, 6.326, 9.0], [2.448, 8.462, 8.151], [2.838, 4.144, 6.311], [7.627, 9.33, 5.453], [5.653, 1.527, 7.901], [5.218, 0.684, 9.212], [7.677, 0.293, 6.148], [6.146, 0.677, 6.581], [3.014, 5.789, 14.757], [8.224, 7.517, 12.61], [3.937, 6.707, 10.579], [5.798, 7.9, 11.947], [7.079, 5.138, 6.254], [7.738, 1.533, 12.735], [1.261, 4.443, 6.561], [1.249, 6.018, 10.081], [0.442, 7.311, 6.502], [4.02, 9.424, 10.958], [1.574, 8.473, 6.768], [0.241, 3.421, 5.76], [9.214, 2.897, 6.076], [10.009, 3.014, 12.91], [8.537, 1.519, 5.417], [8.112, 7.9, 6.083], [5.745, 7.101, 8.842], [7.882, 7.853, 7.704], [10.353, 6.924, 7.953], [0.023, 3.775, 10.531], [10.057, 0.504, 12.204], [0.412, 7.254, 9.471], [8.549, 0.666, 11.565], [8.83, 6.718, 11.378], [9.869, 7.676, 10.605], [7.291, 6.694, 8.694], [4.309, 4.074, 6.99], [6.073, 2.772, 14.27], [7.467, 1.876, 14.304], [3.362, 9.729, 8.499], [4.557, 2.524, 7.302], [8.149, 4.062, 5.692], [8.451, 0.153, 7.566], [8.473, 1.536, 8.434], [7.668, 9.802, 11.543], [3.883, 10.485, 9.77], [7.405, 5.312, 7.845], [1.409, 8.497, 9.38], [3.285, 7.091, 8.066], [7.002, 2.208, 8.504], [9.685, 7.836, 5.649], [4.232, 7.959, 11.605], [0.004, 4.291, 12.078], [7.818, 6.355, 10.171], [2.226, 10.013, 14.33], [9.816, 6.798, 17.831], [0.421, 1.661, 12.935], [2.874, 2.372, 11.021], [8.766, 1.212, 10.04], [1.837, 2.004, 12.236], [4.376, 4.826, 8.424], [3.124, 8.705, 14.434], [9.406, 5.44, 12.138], [2.566, 3.682, 10.147], [1.235, 4.451, 9.724], [0.984, 4.418, 8.181], [2.768, 1.086, 10.077], [4.343, 2.588, 11.602], [9.368, 2.627, 7.674], [8.595, 2.638, 15.1], [7.318, 6.586, 5.519], [1.026, 5.926, 5.923], [5.529, 4.662, 6.064], [1.329, 9.77, 19.278], [3.585, 6.613, 21.611], [6.072, 1.367, 23.37], [3.585, 10.112, 21.613], [8.704, 3.375, 19.194], [6.114, 6.613, 21.414], [0.867, 6.609, 21.435], [4.758, 5.017, 19.756], [6.071, 4.864, 23.368], [3.273, 1.359, 23.431], [5.023, 1.13, 19.643], [8.512, 8.361, 23.434], [0.827, 4.86, 23.391], [6.072, 8.369, 23.364], [8.841, 3.106, 21.619], [3.059, 3.01, 17.89], [6.235, 9.953, 19.338], [3.756, 8.372, 17.45], [5.138, 9.845, 17.654], [9.934, 4.924, 19.888], [3.624, 3.142, 14.271], [6.114, 10.12, 21.41], [2.124, 6.61, 23.014], [8.17, 8.164, 16.396], [0.798, 6.384, 19.222], [10.348, 2.935, 15.952], [9.959, 1.358, 21.914], [8.933, 8.79, 18.282], [7.365, 10.111, 22.998], [4.444, 8.969, 15.407], [0.868, 10.111, 21.433], [4.787, 6.654, 17.702], [2.048, 4.757, 19.501], [2.123, 3.108, 23.014], [8.032, 5.277, 16.0], [9.956, 4.858, 21.916], [9.73, 9.926, 15.128], [7.365, 6.611, 23.001], [2.124, 10.11, 23.015], [8.841, 10.109, 21.617], [4.871, 8.36, 19.752], [2.216, 1.126, 19.503], [6.116, 3.109, 21.411], [1.215, 2.862, 19.182], [5.262, 4.196, 16.763], [7.904, 10.445, 18.427], [7.364, 3.107, 23.0], [3.272, 8.36, 23.43], [4.703, 4.862, 21.895], [3.644, 4.905, 18.142], [6.068, 6.599, 19.361], [0.869, 3.104, 21.432], [3.587, 3.111, 21.615], [0.955, 10.424, 15.856], [3.814, 1.138, 18.072], [2.257, 8.015, 18.992], [4.702, 8.364, 21.892], [4.704, 1.362, 21.894], [0.678, 1.557, 14.536], [0.828, 8.362, 23.391], [8.511, 4.857, 23.432], [7.398, 8.112, 19.387], [9.957, 8.36, 21.916], [7.355, 5.209, 18.7], [9.971, 1.811, 19.745], [0.134, 9.707, 17.707], [0.828, 1.362, 23.391], [8.514, 1.357, 23.433], [0.902, 1.62, 17.001], [8.842, 6.61, 21.622], [3.271, 4.862, 23.429], [7.089, 0.569, 15.305], [1.46, 4.717, 12.605], [7.598, 2.87, 17.71], [5.32, 10.521, 15.134], [2.286, 7.987, 15.763], [9.086, 6.6, 16.226], [1.962, 5.983, 17.4], [3.395, 7.951, 13.026], [4.624, 1.394, 16.186], [8.091, 9.532, 15.199], [10.274, 8.364, 19.826], [4.864, 0.47, 13.548], [-0.038, 6.735, 15.166], [10.232, 3.661, 17.856], [2.369, 4.347, 14.016], [4.821, 3.02, 15.57], [6.885, 9.021, 14.071], [2.597, 10.101, 17.502], [1.597, 6.231, 15.677], [7.0, 4.406, 17.141], [1.103, 4.327, 15.328], [4.681, 2.106, 13.181]]}, "run_times": ["melt and quench of 2 cells with the learned potential PET-MAD, 64 runs (165 atoms): 2,256 to 6,742 s each on 4 vCPUs (AMD EPYC, Intel Xeon).", "r²SCAN relaxation, 128 runs (165 atoms): 96 to 715 s each on 16 vCPUs (AMD EPYC, Intel Xeon).", "HSE06 single point, 4 runs (165 atoms): 383 to 537 s each on 16 vCPUs (AMD EPYC)."]}